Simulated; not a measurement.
{"formula": "YBiTeO6", "space_group": "P-31c", "property": "Seebeck coefficient against doping and temperature", "of": {"carriers": "electrons"}, "method": {"name": "Boltzmann equation at a constant relaxation time, on HSE06's bands with spin–orbit coupling, as our own script fitted them to its levels and r²SCAN's", "program": "The DFT code and BoltzTraP2 26.3.1", "known_error": "In our only tests with gaps over 1 eV in r²SCAN, on three oxides and TiCoSb, whose gaps reach 2.2 eV, it fell short of all 14 measured coefficients, typically by a third. Our checks add no k-points between the lines that a note describes, so a value can occasionally be off by several times what they show, above all where many bands cross near an edge, as in a supercell."}, "notes": ["Each mass is that of one parabolic band with as many electrons and the same conductivity or Seebeck coefficient.", "The values without an axis are for grains of all orientations side by side.", "While one sign of carrier conducts, the coefficient depends on how the relaxation time changes with energy, and not on its length. The second set of values has scattering in proportion to the density of states, which in doped crystals missed measurements by more, nearly always falling short, and sometimes had the wrong sign.", "Doping only moves the Fermi level in the static crystal's bands, which is crude at 10²¹ per cm³. Phonon drag and polarons are left out, and whether the crystal can be so doped or so heated isn't calculated.", "The remaining notes are on the crystal's structure and ground state.", "With spin–orbit coupling a gap in r²SCAN is usually too narrow, so it needn't be nearer the real one than the gap without."], "values": {"net_doping_per_cm3": [1e+18, 1e+19, 1e+20, 1e+21], "seebeck_coefficient_microvolt_per_K": {"300 K": [-448, -260, -140, -69], "600 K": [-621, -425, -251, -110], "900 K": [-699, -501, -309, -133]}, "seebeck_coefficient_with_scattering_by_density_of_states_microvolt_per_K": {"300 K": [-371, -180, -23, -5], "600 K": [-484, -288, -109, -18], "900 K": [-569, -372, -182, -48]}, "seebeck_coefficient_by_axis_microvolt_per_K": {"a": {"300 K": [-447, -259, -140, -70], "600 K": [-620, -425, -250, -108], "900 K": [-697, -499, -307, -129]}, "c": {"300 K": [-448, -260, -140, -67], "600 K": [-621, -426, -251, -112], "900 K": [-703, -505, -313, -140]}}, "conductivity_over_relaxation_time_1e18_per_ohm_m_s": {"300 K": [0.044, 0.43, 3.8, 27], "600 K": [0.033, 0.33, 3.1, 22], "900 K": [0.025, 0.24, 2.3, 18]}, "conductivity_over_relaxation_time_by_axis_1e18_per_ohm_m_s": {"a": {"300 K": [0.045, 0.44, 3.9, 27], "600 K": [0.034, 0.34, 3.1, 23], "900 K": [0.025, 0.25, 2.4, 18]}, "c": {"300 K": [0.042, 0.42, 3.7, 26], "600 K": [0.032, 0.32, 2.9, 21], "900 K": [0.024, 0.24, 2.3, 18]}}, "fermi_level_above_the_conduction_band_bottom_eV": {"300 K": [-0.06, 0.0, 0.1, 0.23], "600 K": [-0.21, -0.09, 0.04, 0.21], "900 K": [-0.41, -0.23, -0.04, 0.17]}, "conductivity_mass_in_electron_masses": {"300 K": [0.64, 0.65, 0.74, 1.1], "600 K": [0.85, 0.86, 0.92, 1.3], "900 K": [1.1, 1.2, 1.2, 1.5]}, "seebeck_mass_in_electron_masses": {"300 K": [0.7, 0.73, 1.2, 2.4], "600 K": [1.3, 1.4, 1.6, 2.0], "900 K": [1.6, 1.6, 1.7, 1.7]}, "highest_power_factor_over_relaxation_time_1e10_W_per_m_K2_s": {"300 K": 14, "600 K": 30, "900 K": 36}, "doping_at_that_power_factor_per_cm3": {"300 K": 6e+20, "600 K": 6e+20, "900 K": 6e+20}, "seebeck_coefficient_at_that_power_factor_microvolt_per_K": {"300 K": -91, "600 K": -145, "900 K": -176}, "with_a_coefficient_of_at_least_100_microvolt_per_K": {"highest_power_factor_over_relaxation_time_1e10_W_per_m_K2_s": {"300 K": 14}, "doping_at_that_power_factor_per_cm3": {"300 K": 4e+20}, "seebeck_coefficient_at_that_power_factor_microvolt_per_K": {"300 K": -101}}, "gap_of_these_bands_eV": 3.02}, "structure": {"cell": {"a": 5.591, "c": 9.497}, "sites": [["Y", "2c", "1/3", "2/3", 0.25], ["Bi", "2b", 0, 0, 0], ["Te", "2d", "2/3", "1/3", 0.25], ["O", "12i", 0.0435, 0.3811, 0.6365]], "relaxed_in": "r²SCAN", "starting_structure": "a calculated one from the Alexandria database"}, "ground_state": {"method": "r²SCAN", "program": "dft", "energy_above_hull_meV_per_atom": 94, "magnetic_order": "none"}, "notes_on_the_results": {"notes": ["The bands are r²SCAN's, corrected by a fit to HSE06's own levels at 36 k-points. Near the edges the fit misses a point that is left out of it by about 4 meV, on average.", "The bands have a gap of 3.02 eV, against a gap of 2.29 eV in r²SCAN with spin–orbit coupling.", "Within 0.3 eV of their bottom, the conduction bands have minima at Γ (one valley), at a point near k = (0.33, 0.33, 0.46) (2 valleys, 0.10 eV higher) and at M (3 valleys, 0.16 eV higher). Here k is in the reciprocal axes of the conventional cell. Valleys with a barrier of under 15 meV between them count as one. Where two bands cross, the interpolation can make the crossing look like a valley.", "The sums count the calculated bands' states within 1.2 eV of the band edges, with BoltzTraP2's limit on the Fermi function's argument (fd._FD_XMAX) set to 60. For the second set, our script finds the mean squared velocity at each energy in bins of 0.005 meV, on up to eight randomly shifted k-meshes.", "BoltzTraP2 interpolated the bands from 273 k-points that symmetry leaves distinct, and misses further points near the edges by about 1 meV. The crystal's lattice planes lie up to 9.5 Å apart, so each k-point near a band edge was put on a line of 16 across the zone, at right angles to those planes. As a check, the sums were repeated with lines of half as many, and with a Fourier series that is smoother from one line to the next, each time with other random shifts. That changes the given tables of Seebeck coefficients and conductivities by 1% or less, with a coefficient's size taken as at least 86 μV/K and at most 500.", "The highest power factor is sought among the dopings of 10¹⁷ to 10²¹ per cm³ that give the coefficient the carriers' own sign, and leave the Fermi level within 0.5 eV of the gap. At 300 K its coefficient is under 100 μV/K in size, so the carriers' own conduction of heat would leave a poor thermoelectric.", "The remaining notes are on the crystal's structure and ground state.", "Without spin–orbit coupling, a wide gap in r²SCAN of an oxide of Bi is typically within about 10% of the measured edge of absorption."]}, "run_times": {"this_property": ["r²SCAN+SOC single point with band energies, 4 runs (18 atoms, 48 k-points): from 12 s (bands at 3 k-points) to 63 s (bands at 75 k-points) on 16 vCPUs (Intel Xeon), summing to 2.0 min.", "Gaussian-process model of a hybrid's correction to the bands, 3 runs: 1 s each on 4 vCPUs (AMD EPYC), summing to 3 s.", "HSE06+SOC single point with band energies, 3 runs (18 atoms, 18 k-points, light settings): from 70 s to 3.9 min (both of those: bands at 9 k-points) on 16 vCPUs, summing to 6.3 min.", "r²SCAN+SOC single point with band energies, 2 runs (18 atoms, 48 k-points): 37 s (bands at 101 k-points) and 1.7 min (bands at 100 k-points) on 16 vCPUs (Intel Xeon).", "BoltzTraP2, band interpolation and Boltzmann transport, 3 runs (18 atoms, 5 bands): from 8 s to 13 s (both of those: 273 irreducible k-points) on 4 vCPUs (Intel Xeon), summing to 34 s.", "BoltzTraP2, band interpolation and search for valleys (18 atoms, 5 bands, 78 irreducible k-points): 2 s on 4 vCPUs (Intel Xeon).", "Together these used 2.9 vCPU-hours."]}}